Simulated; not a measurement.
{"formula": "CrAu4", "space_group": "I4/m", "property": "relaxed structure and formation energy", "method": {"name": "r²SCAN", "program": "dft", "known_error": "On magnetic metals in our tests, it missed measured formation enthalpies by 0.08 eV per atom and volumes by 2% on average."}, "notes": ["A learned potential took the relaxation's first steps, and DFT finished it. No distortion of lower symmetry was looked for, except any that an order of spins or orbitals brings, so the crystal may be unstable against one.", "The values with spin–orbit coupling rest on a further run, with no atom moved and the spins started along c. All the others leave it out.", "The hull is built from a list of measured and predicted phases of these elements, in the same method. Most of those were relaxed by a learned potential and then loosely by DFT, which in a few left the potential's cell as it was.", "In our tests the cohesive energies of 22 transition metals missed by 0.4 eV per atom on average, and a compound carries its elements' errors in proportion.", "The states at the Fermi level are averaged over about 0.1 eV.", "The formation energy is relative to antiferromagnetic bcc Cr and fcc Au.", "Our list of phases has no other structure of this formula, so none was compared.", "r²SCAN puts the magnetic metals Cr, Fe and Co too low in energy beside many of their compounds, so one that has been made can seem unstable, most of all where that element is among its competing phases. In our tests, the formation energies of CoSb, Co₂P, Zr₂Co, HfCo₂, FeGe, FeSi and Cr₃Si lay about 0.1 to 0.2 eV per atom above measured ones, but those of Pt's alloys with Cr or Fe (CrPt₃, FePt, FePt₃ and Fe₃Pt) lay about as far below.", "r²SCAN can give a metal moments that are too large, or that the real one lacks, and can choose the wrong order."], "structure": {"cell": {"a": 6.432, "c": 4.124}, "sites": [["Cr", "2a", 0, 0, 0], ["Au", "8h", 0.203, 0.397, 0]], "relaxed_in": "r²SCAN", "before_relaxation": {"source": "a calculated one from the Materials Project", "space_group": "I4/m", "cell": {"a": 6.486, "c": 4.076}, "sites": [["Cr", "2a", 0, 0, 0], ["Au", "8h", 0.2032, 0.3976, 0]]}}, "values": {"formation_energy_eV_per_atom": -0.081, "energy_above_hull_meV_per_atom": 0, "cohesive_energy_eV_per_atom": 3.52, "band_gap_eV": 0.0, "states_at_fermi_level_per_eV_per_atom": 0.25, "unenhanced_sommerfeld_coefficient_mJ_per_K2_per_mol_of_atoms": 0.59, "density_g_per_cm3": 16.35, "volume_Å3_per_atom": 17.06, "magnetic_order": "antiferromagnetic", "kind_of_order_is_decided_in_this_method": true, "net_moment_μB_per_formula_unit": 0.0, "formation_energy_with_spin_orbit_eV_per_atom": -0.089, "band_gap_with_spin_orbit_eV": 0.0, "states_at_fermi_level_with_spin_orbit_per_eV_per_atom": 0.27, "dimensions_of_bonding": 3, "is_polar": false, "nearest_neighbours_Å": {"Au–Au": 2.86, "Cr–Au": 2.87}, "neighbours": {"Cr": "12 Au (4 at 2.87 and 8 at 2.89 Å) [cuboctahedron]", "Au": "9 Au (4 at 2.86, 4 at 2.92 and 1 at 2.93 Å) and 3 Cr (1 at 2.87 and 2 at 2.89 Å) [cuboctahedron]"}, "lowest_mixture_of_other_formulas": [{"formula": "Cr9Au31", "space_group": "P4/m", "share_of_atoms": 0.889, "formation_energy_eV_per_atom": -0.085, "structure_is_by_analogy": true}, {"formula": "Au", "share_of_atoms": 0.111}], "energy_above_that_mixture_meV_per_atom": -5}, "measured": ["The measured magnetic order is antiferromagnetic, with ferromagnetic chains coupled antiferromagnetically (quoted by He et al., arXiv:2210.14069, 2022).", "A real order can be non-collinear, or repeat over a longer distance than any of the few arrangements that are calculated."], "notes_on_the_results": {"notes": ["The relaxed crystal is itself among the listed phases, one from the Materials Project, and the Materials Project or the COD lists a sample in its space group."]}, "run_times": {"relaxation_and_ground_state": ["r²SCAN single point, 6 runs (spin-polarised): from 20 s (5 atoms, 108 k-points) to 46 s (5 atoms, 1,215 k-points) on 4 vCPUs (Intel Xeon), summing to 2.9 min.", "r²SCAN single point, 5 runs (spin-polarised): from 19 s (10 atoms, 504 k-points) to 34 s (20 atoms, 180 k-points, light settings) on 16 vCPUs, summing to 2.2 min.", "r²SCAN relaxation, 2 runs (spin-polarised): 59 s (5 atoms, 500 k-points, 6 steps) and 63 s (10 atoms, 216 k-points, 7 steps) on 16 vCPUs (AMD EPYC).", "r²SCAN single point with band energies (10 atoms, 504 k-points, bands at 176 k-points, spin-polarised): 40 s on 16 vCPUs (AMD EPYC).", "r²SCAN single point with density of states (10 atoms, 128 k-points, 1,024-point k-mesh for the density of states, spin-polarised): 17 s on 16 vCPUs (Intel Xeon).", "r²SCAN+SOC single point with density of states (10 atoms, 128 k-points, 1,024-point k-mesh for the density of states): 2.9 min on 16 vCPUs (Intel Xeon).", "Together these used 2.4 vCPU-hours."]}}